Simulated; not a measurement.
{"formula": "LaTi4(PO4)6", "space_group": "P1", "property": "relaxed structure and formation energy", "method": {"name": "r²SCAN+U (U = 1.4 eV on Ti)", "program": "dft", "known_error": "On oxides and halides with a U in our tests, it missed measured formation enthalpies by 0.03 eV per atom and volumes by 1% on average. Its competing phases and elements may have used any of our builds. Put on one zero, their energies agreed within 0.13 meV per atom in nine of ten, but about one magnetic run in fifty ended in another state."}, "notes": ["A learned potential took the relaxation's first steps, and DFT finished it. No distortion of lower symmetry was looked for, except any that an order of spins or orbitals brings, so the crystal may be unstable against one.", "The hull is built from a list of measured and predicted phases of these elements, in the same method. Most of those were relaxed by a learned potential and then loosely by DFT, which in a few left the potential's cell as it was.", "The energies of the metals with a U, and of O₂, F₂ and Cl₂, each have a shift that is fitted to measured formation enthalpies.", "A label such as Ti1 counts that element's sites, in the structure's order.", "Our list of phases has no other structure of this formula, so none was compared.", "In our tests on six oxides and oxyhalides of Ti or V with one d electron, the gap in r²SCAN with a U was 0.1 to 0.7 eV too narrow in three, but about 0.8 too wide in the three whose measured gaps are only 0.1 to 0.2 eV.", "r²SCAN+U can choose the wrong magnetic order, or give one to a crystal that really has none.", "A U can give moments to a compound with one d electron that really has none, as it does the metal SrVO₃, and VO₂, whose ions really pair."], "caution": "Some of these results are doubtful; see the notes after them.", "values": {"formation_energy_eV_per_atom": -2.933, "energy_above_hull_meV_per_atom": 7, "band_gap_eV": 0.51, "gap_is_direct": false, "least_direct_gap_eV": 0.54, "density_g_per_cm3": 3.3, "volume_Å3_per_atom": 12.93, "magnetic_order": "ferromagnetic", "kind_of_order_is_decided_in_this_method": false, "net_moment_μB_per_formula_unit": 1.0, "dimensions_of_bonding": 3, "is_polar": true, "nearest_neighbours_Å": {"P–O": 1.49, "Ti–O": 1.87, "La–O": 2.44}, "neighbours": {"La": "9 O (6 at 2.44 to 2.57 and 3 at 2.98 to 3.26 Å) [2 more O at 3.41 to 3.47 Å]", "Ti1, Ti2 and Ti4": "6 O at 1.87 to 2.08 Å [TiO₆ octahedron, uneven bonds, angles 76 to 100°]", "Ti3": "6 O at 1.95 to 2.11 Å [TiO₆ octahedron, angles 78 to 99°]", "P1, P2, P3, P4, P5 and P6": "4 O at 1.49 to 1.56 Å", "O1, O9, O14, O20, O22 and O23": "1 P at 1.53 to 1.56 Å, 1 Ti at 2.04 to 2.11 Å (P–O–Ti 134 to 138°) and 1 La at 2.44 to 2.57 Å", "O2, O3, O4, O6, O8, O10, O11, O12, O13, O15, O16, O17, O19, O21 and O24": "1 P at 1.49 to 1.55 Å and 1 Ti at 1.87 to 1.99 Å (P–O–Ti 140 to 156°)", "O5, O7 and O18": "1 P at 1.53 to 1.55 Å, 1 Ti at 2.00 to 2.04 Å (P–O–Ti 133 to 137°) and 1 La at 2.98 to 3.26 Å"}, "shortest_distances_of_other_pairs_Å": {"La–Ti": 3.34, "La–P": 3.35}, "lowest_mixture_of_other_formulas": [{"formula": "Ti2O(PO4)2", "space_group": "C2/m", "share_of_atoms": 0.371, "formation_energy_eV_per_atom": -2.893, "structure_is_by_analogy": true}, {"formula": "TiP2O7", "space_group": "P2_1/c", "share_of_atoms": 0.286, "formation_energy_eV_per_atom": -2.761, "structure_is_by_analogy": true}, {"formula": "LaPO4", "space_group": "P2_1/c", "share_of_atoms": 0.171, "formation_energy_eV_per_atom": -3.397, "structure_is_from": "the Materials Project"}, {"formula": "TiPO4", "space_group": "Cmcm", "share_of_atoms": 0.171, "formation_energy_eV_per_atom": -2.883, "structure_is_from": "the Materials Project"}], "energy_above_that_mixture_meV_per_atom": 7}, "structure": {"cell": {"a": 8.301, "b": 8.319, "c": 8.945, "alpha": 90.08, "beta": 117.55, "gamma": 119.94}, "sites": [["La", "1a", -0.0159, -0.0091, -0.0067], ["Ti", "1a", 0.2605, 0.644, 0.9396], ["Ti", "1a", 0.2663, 0.144, 0.45], ["Ti", "1a", 0.6655, 0.841, 0.5528], ["Ti", "1a", 0.676, 0.352, 0.0649], ["P", "1a", 0.179, 0.4551, 0.2472], ["P", "1a", 0.1866, 0.2508, 0.7589], ["P", "1a", 0.459, 0.0287, 0.2426], ["P", "1a", 0.47, 0.9631, 0.756], ["P", "1a", 0.7516, 0.751, 0.2446], ["P", "1a", 0.7569, 0.5285, 0.7578], ["O", "1a", 0.1183, 0.2479, 0.2584], ["O", "1a", 0.1777, 0.2033, 0.5876], ["O", "1a", 0.2287, 0.4816, 0.0998], ["O", "1a", 0.2498, 0.4591, 0.801], ["O", "1a", 0.2691, 0.8431, 0.0825], ["O", "1a", 0.3047, 0.8154, 0.7982], ["O", "1a", 0.344, 0.2192, 0.9133], ["O", "1a", 0.3401, 0.9871, 0.5766], ["O", "1a", 0.3389, 0.1127, 0.2676], ["O", "1a", 0.3713, 0.6013, 0.4258], ["O", "1a", 0.5519, 0.3706, 0.5835], ["O", "1a", 0.5823, 0.778, 0.0962], ["O", "1a", 0.5805, 0.9952, 0.4104], ["O", "1a", 0.6031, 0.8906, 0.7449], ["O", "1a", 0.6206, 0.1775, 0.1976], ["O", "1a", 0.6375, 0.1599, 0.8998], ["O", "1a", 0.6905, 0.5438, 0.1949], ["O", "1a", 0.7117, 0.5196, 0.9066], ["O", "1a", 0.7801, 0.7968, 0.4215], ["O", "1a", 0.8188, 0.7309, 0.7359], ["O", "1a", 0.9461, 0.5089, 0.8034], ["O", "1a", 0.9612, 0.1075, 0.7337], ["O", "1a", 0.9733, 0.8948, 0.2584], ["O", "1a", 0.9817, 0.4653, 0.1969]], "relaxed_in": "r²SCAN+U (U = 1.4 eV on Ti)", "before_relaxation": {"source": "a guess, made by putting other elements into another crystal's structure, and relaxing or resizing it with learned potentials", "space_group": "P1", "cell": {"a": 8.309, "b": 8.315, "c": 8.924, "alpha": 90.03, "beta": 117.7, "gamma": 119.96}, "sites": [["La", "1a", 0, 0, 0], ["Ti", "1a", 0.2579, 0.6424, 0.935], ["Ti", "1a", 0.2676, 0.1439, 0.4516], ["Ti", "1a", 0.6652, 0.8419, 0.5498], ["Ti", "1a", 0.6792, 0.3529, 0.067], ["P", "1a", 0.1793, 0.4559, 0.2452], ["P", "1a", 0.1856, 0.2464, 0.7598], ["P", "1a", 0.4621, 0.0287, 0.2424], ["P", "1a", 0.4759, 0.9653, 0.7558], ["P", "1a", 0.7492, 0.7497, 0.2443], ["P", "1a", 0.7542, 0.5321, 0.758], ["O", "1a", 0.1229, 0.2528, 0.2636], ["O", "1a", 0.179, 0.1994, 0.591], ["O", "1a", 0.2227, 0.4758, 0.0949], ["O", "1a", 0.2459, 0.454, 0.8004], ["O", "1a", 0.2689, 0.8451, 0.0822], ["O", "1a", 0.312, 0.8154, 0.798], ["O", "1a", 0.339, 0.2144, 0.9188], ["O", "1a", 0.3448, 0.9862, 0.5756], ["O", "1a", 0.3501, 0.1155, 0.2754], ["O", "1a", 0.383, 0.6108, 0.4222], ["O", "1a", 0.5511, 0.3748, 0.584], ["O", "1a", 0.5793, 0.7773, 0.0993], ["O", "1a", 0.581, 0.9847, 0.409], ["O", "1a", 0.6105, 0.8946, 0.7432], ["O", "1a", 0.6295, 0.1769, 0.2033], ["O", "1a", 0.6408, 0.1618, 0.9011], ["O", "1a", 0.6891, 0.5424, 0.1989], ["O", "1a", 0.7127, 0.5226, 0.9091], ["O", "1a", 0.7736, 0.7945, 0.4231], ["O", "1a", 0.8119, 0.7346, 0.7333], ["O", "1a", 0.9456, 0.5168, 0.8019], ["O", "1a", 0.9554, 0.1011, 0.7286], ["O", "1a", 0.9706, 0.8947, 0.2608], ["O", "1a", 0.989, 0.4729, 0.2034]]}}, "notes_on_the_results": {"notes": ["Through its 9 O, La shares faces with 2 Ti, edges with 3 P, and corners with 3 Ti and 3 P. Through its 6 O, Ti1 shares corners with 1 La and 6 P. Through their 6 O, Ti2 and Ti3 each share a face with 1 La, and corners with 6 P. Through its 6 O, Ti4 shares corners with 2 La and 6 P. Through their 4 O, P1, P4 and P5 each share corners with 1 La and 4 Ti. Through their 4 O, P2, P3 and P6 each share an edge with 1 La, and corners with 4 Ti.", "The formation energy is relative to double hcp La, Ti's fitted energy, black P (measured enthalpies usually start from red P or else from white P, which lies higher) and O₂'s fitted energy.", "The relaxed crystal is itself among the listed phases, one built by analogy with a form of SrTi₄P₆O₂₄.", "The magnetic order is undecided, since the lowest states are too close to rank with confidence. The spins lie 8.3 Å or more apart and hardly couple, so they would be paramagnetic at all but the lowest temperatures.", "Occupations of the d shells' natural orbitals, out of 1 for each spin, with U = 1.4 eV on Ti: Ti1, majority 0.27 × 2, 0.18, 0.15 × 2 and minority 0.27 × 2, 0.16, 0.15 × 2; Ti2, 0.27 × 2, 0.17, 0.16, 0.15 in both spins; Ti3, majority 0.95, 0.21, 0.20, 0.10 × 2 and minority 0.19 × 2, 0.09 × 2, 0.07; Ti4, 0.27 × 2, 0.17, 0.16, 0.15 in both spins.", "The electrons with a U may settle in several states, and this is the lowest that a search found in this cell.", "The band gap is indirect, from the zone-boundary point k = (0.5, −0.5, 0) to the zone-boundary point k = (0.5, 0, 0). Both edges of the gap belong to the majority spin. The least direct gap within one spin lies at the zone-boundary point k = (0, 0.5, −0.5). Here k is in the reciprocal axes of the conventional cell."]}, "run_times": {"relaxation_and_ground_state": ["The learned potential PET-MAD, first guess at the structure, which DFT may not use (35 atoms): 25 s on 4 vCPUs (AMD EPYC).", "r²SCAN+U single point, 20 runs: from 22 s (35 atoms, 48 k-points, light settings) to 5.3 min (35 atoms, 192 k-points, spin-polarised) on 16 vCPUs (AMD EPYC), summing to 31 min.", "r²SCAN+U search for the lowest filling of the orbitals, 2 runs (35 atoms, 8 k-points, spin-polarised, light settings): 76 s to 11 min each on 4 vCPUs (AMD EPYC).", "r²SCAN+U relaxation, 3 runs (35 atoms): from 59 s (48 k-points, 7 steps) to 11 min (108 k-points, spin-polarised, 16 steps) on 16 vCPUs (AMD EPYC), summing to 13 min.", "r²SCAN+U single point with band energies, 2 runs (35 atoms, 108 k-points, spin-polarised): 3.1 min (bands at 198 k-points) and 3.9 min (bands at 113 k-points) on 16 vCPUs (AMD EPYC).", "Together these used 15 vCPU-hours."]}}